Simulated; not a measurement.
{"formula": "Mg2MnSnO6", "space_group": "R3", "property": "magnetocrystalline anisotropy and orbital moments", "method": {"name": "r²SCAN with spin–orbit coupling, in the projected form, by second variation", "program": "dft", "known_error": "On insulators with first-row d³ or high-spin d⁵ ions in our tests, it missed the measured anisotropy by up to 0.35 meV per magnetic atom. On eight of those in the DFT code, second variation missed by up to 0.13 meV, which was half of that crystal's measured value, and gave the wrong sign for one with a tiny anisotropy. r²SCAN has no unique form for spins that can tilt. On 60 random magnets with small cells, in the DFT code but with older PAW data and coarser k-meshes, the spin–orbit part in its multicollinear form, which we trust less, differed from the projected form's by a median of 21%, and had the other sign for 6. In the projected form, second variation came within 10% of self-consistent runs for 56 of the 58 of those that had both."}, "notes": ["The anisotropy is for 0 K, and includes the dipolar energy. We haven't tested the orbital moments against measurements.", "The remaining notes are on the crystal's structure and ground state.", "In our tests on oxides, the gap in r²SCAN with a U missed measured ones by 0.5 eV on average, and was about as often too wide as too narrow.", "r²SCAN+U can choose the wrong magnetic order, or give one to a crystal that really has none."], "caution": "Some of these results are doubtful; see the notes after them.", "structure": {"cell": {"a": 5.111, "c": 13.644}, "sites": [["Mg", "3a", 0, 0, 0], ["Mg", "3a", 0, 0, 0.4959], ["Mn", "3a", 0, 0, 0.7028], ["Sn", "3a", 0, 0, 0.2087], ["O", "9b", 0.0383, 0.3402, 0.7721], ["O", "9b", 0.0465, 0.6753, 0.2769]], "relaxed_in": "r²SCAN+U (U = 1.7 eV on Mn)", "starting_structure": "a calculated one from the Alexandria database"}, "values": {"anisotropy_constant_MJ_per_m3": -0.011, "anisotropy_energy_meV_per_magnetic_atom": -0.007, "easy_plane_at_right_angles_to": "c", "direction_is_clear_of_the_known_error": false, "spin_magnetisation_T": 0.34, "orbital_moments_μB": {"spins along c": {"Mn": -0.016}, "spins along a": {"Mn": -0.016}}}, "ground_state": {"method": "r²SCAN+U", "program": "dft", "energy_above_hull_meV_per_atom": 63, "magnetic_order": "ferromagnetic"}, "notes_on_the_results": {"notes": ["Spin–orbit coupling is added to the collinear state by second variation. In r²SCAN the spin moments within atomic spheres are Mn 2.55 μB. This calculation leaves out the U, so its moments and gap differ from the ground state's. Without spin–orbit coupling, and on a rough k-mesh, the gap is about 2.5 eV.", "The spins come out lying in the plane at right angles to c. Along c they cost 0.0070 meV per magnetic atom more, so K = −0.0109 MJ/m³. K is less than semilocal functionals usually miss by in an insulator, so which direction is easier isn't settled.", "In meV per magnetic atom, the energy along a less that along c is made of −0.0042 from spin–orbit coupling in second variation and −0.0028 from the dipolar fields between the atoms (without a sample's shape). Half the change in each element's spin–orbit energy is Mg +0.0000, Mn −0.0025, Sn −0.0023, O +0.0004. That splits what two elements cause together equally between them, and would add up to the first part if second order were exact.", "Orbital moments are means over a site's atoms, projected on orthogonalised (Löwdin) atomic orbitals, in second variation, and positive where parallel to the atom's spin.", "The anisotropy field 2|K|/M would be 0.081 T, but no field, magnetic hardness or energy product is given as a value, since K's sign isn't settled.", "The dipolar part is summed over the spin density of the run without spin–orbit coupling. It leaves out each atom's field on itself, taking an atom to be all the points that lie nearest to it. With touching spheres as the atoms, it would be −0.0021 meV per magnetic atom, in place of −0.0028.", "In its projected form, r²SCAN sees the spin density only along the direction that is being tested, so a tilt of the spins away from that direction has no exchange field.", "The finest k-mesh has 784 points, with a smearing of 0.05 eV. The directions are compared by their free energies at that smearing. The PAW data and the cutoff, of 594 eV, are the defaults of the DFT code."]}, "run_times": {"this_property": ["r²SCAN single point (10 atoms, 98 k-points, spin-polarised): 18 s on 4 vCPUs (Intel Xeon).", "NumPy and SciPy, dipolar sum over the spin density: 9 s on 4 vCPUs (Intel Xeon).", "r²SCAN single point with force-theorem magnetic anisotropy, continued from the converged state, 2 runs (10 atoms, 98 k-points, spin-polarised): 55 s and 2.9 min (784-point k-mesh for the non-self-consistent bands) on 4 vCPUs (Intel Xeon).", "Together these used 17 vCPU-minutes."]}}